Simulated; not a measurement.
{"formula": "Pt2AgAu4", "space_group": "P1", "property": "Bader charges", "method": {"name": "r²SCAN, with Bader's analysis of the density", "program": "our DFT code", "known_error": "In our tests on over 100 crystals, our DFT code's and VASP's mean charges of an element differed by 0.01 e in the median, and by about 0.3 e at most, in perchlorates, where our DFT code's match a calculation with all the electrons."}, "notes": ["Sites are numbered by element in the order of the structure's list, and are given only where an element's atoms differ by 0.05 e or more.", "A Bader charge is not an oxidation state: in a salt it's usually smaller, and in an alloy it also counts how the atoms share the space.", "Our own script averages the atoms' charges, and gives any maximum of the density on a bond between two like atoms of a non-metal or metalloid to those atoms.", "Electrons between the atoms, as in an electride, count as an atom's unless the density has a maximum there.", "The values leave out spin–orbit coupling."], "structure": {"cell": {"a": 4.976, "b": 6.419, "c": 7.594, "alpha": 85.23, "beta": 77.49, "gamma": 82.55}, "sites": [["Pt", "1a", 0, 0, 0], ["Pt", "1a", 0.1388, 0.7245, 0.724], ["Pt", "1a", 0.5709, 0.8551, 0.8617], ["Pt", "1a", 0.8586, 0.2822, 0.2863], ["Ag", "1a", 0.2834, 0.4318, 0.4327], ["Ag", "1a", 0.4299, 0.1415, 0.1448], ["Au", "1a", 0.0718, 0.8612, 0.3593], ["Au", "1a", 0.2171, 0.5745, 0.0751], ["Au", "1a", 0.3513, 0.2867, 0.7905], ["Au", "1a", 0.4968, 0.0012, 0.504], ["Au", "1a", 0.6483, 0.7121, 0.2174], ["Au", "1a", 0.7126, 0.5709, 0.5775], ["Au", "1a", 0.7887, 0.4273, 0.9346], ["Au", "1a", 0.9213, 0.1426, 0.6457]], "relaxed_in": "r²SCAN", "starting_structure": "a calculated one from the Alexandria database"}, "values": {"mean_charges_e": {"Pt": -0.14, "Ag": 0.29, "Au": 0.0}, "charges_of_unlike_sites_e": {"Pt1": -0.12, "Pt2": -0.12, "Pt3": -0.1, "Pt4": -0.21, "Au1": -0.01, "Au2": -0.01, "Au3": 0.0, "Au4": -0.01, "Au5": -0.01, "Au6": -0.04, "Au7": 0.02, "Au8": 0.02}, "mean_basin_volumes_Å3": {"Pt": 17.3, "Ag": 14.8, "Au": 17.0}}, "ground_state": {"method": "r²SCAN", "program": "our DFT code", "energy_above_hull_meV_per_atom": 30, "magnetic_order": "none"}, "run_times": {"this_property": ["Our DFT code, r²SCAN single point with Bader charges (14 atoms, 400 k-points): 1.8 min on 16 vCPUs (Intel Xeon)."]}}